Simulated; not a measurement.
{"formula": "LaMg9Ga3", "space_group": "C2/m", "property": "orbital make-up of the electronic states", "method": {"name": "r²SCAN, with Löwdin's projections of the states", "program": "our DFT code", "known_error": "In our tests on 61 crystals, our DFT code and VASP agreed within 0.05 eV on a centre and 1 point on a share nine times in ten, but another choice of orbitals often changes a share by 10 to 60% of itself, and typically moves a centre by 0.1 eV, or by 0.3 for an early metal's d and 0.7 for a metal's p."}, "notes": ["Our DFT code projects the states on free atoms' orbitals, made orthogonal by Löwdin's method, and our own script averages over energy, so counts and shares are approximate.", "A shell's centre is the mean energy of the middle 80% of its filled states, over all its element's atoms, and its marks are the means around their 10% and 90% points. Its count includes its share of the bonds, so a formally empty shell has one too.", "Energies are from the Fermi level, and states are counted down to −12 eV, or −17 for La 5d, Ga 4s and Ga 4p. A shell may have gaps between its marks, so its centre is a mean and needn't be a level. Weight in a distant band can pull a mark far out, and the centre too.", "Densities of states are of both spins, and are converged to about 5%, except beside narrow peaks and in dips. Those at the Fermi level are averaged over about 0.1 eV, so beside a steep edge they take in its tail.", "The d shell of La is wide enough to take in part of the neighbours' states, so its weight in the filled states and at the Fermi level can be too high.", "The f shell of La is empty in the free atom, so its count is mixed in from other states, and its weight in the filled states and at the Fermi level depends much on the projection."], "caution": "Some of these results are doubtful; see the notes after them.", "structure": {"cell": {"a": 5.707, "b": 13.971, "c": 7.583, "beta": 111.76}, "sites": [["La", "2a", 0, 0, 0], ["Mg", "2c", 0, 0, 0.5], ["Mg", "8j", 0.1027, 0.39, 0.2125], ["Mg", "8j", 0.1741, 0.1778, 0.3465], ["Ga", "2d", 0, 0.5, 0.5], ["Ga", "4e", 0.25, 0.25, 0]], "relaxed_in": "r²SCAN", "starting_structure": "a calculated one from the Alexandria database"}, "values": {"filled_shells": {"La 5d": {"electrons_per_atom": 3.0, "centre_eV": -1.57, "lower_mark_eV": -4.3, "upper_mark_eV": -0.3}, "La 4f": {"electrons_per_atom": 0.1, "centre_eV": -1.0, "lower_mark_eV": -3.2, "upper_mark_eV": -0.1}, "Ga 4s": {"electrons_per_atom": 1.5, "centre_eV": -6.36, "lower_mark_eV": -8.7, "upper_mark_eV": -2.1}, "Ga 4p": {"electrons_per_atom": 3.3, "centre_eV": -2.8, "lower_mark_eV": -5.7, "upper_mark_eV": -0.8}}, "states_at_the_fermi_level_per_eV_per_atom": 0.35, "mean_states_per_eV_per_atom_in_ranges_from_the_fermi_level": {"−1.5 to 0 eV": 0.4, "−0.3 to 0 eV": 0.35, "0 to 0.3 eV": 0.38, "0 to 1.5 eV": 0.51}, "shares_at_the_fermi_level_percent": {"Ga 4p": 22, "La 5d": 18, "Ga 4s": 6, "La 4f": 3, "the rest": 52}, "states_at_the_fermi_level_per_eV_per_atom_of_its_element": {"La 5d": 0.83, "La 4f": 0.13, "Ga 4s": 0.083, "Ga 4p": 0.33}}, "ground_state": {"method": "r²SCAN", "program": "our DFT code", "energy_above_hull_meV_per_atom": 52, "magnetic_order": "none"}, "notes_on_the_results": {"notes": ["Within 1.5 eV of the Fermi level the density of states, per eV and atom and averaged over about 0.1 eV, is highest (0.90) at the upper end of that range. Within 1.5 eV of the Fermi level it is lowest (0.33) at −0.50 eV.", "The rest of the states lies in shells that aren't named, such as most elements' outer s, or in no orbital, as between the atoms. At the Fermi level it is so large that the named shells are a poor description. Most metals' empty p shells aren't projected on, so their neighbours' counts and shares take in part of that weight."]}, "run_times": {"this_property": ["Our DFT code, r²SCAN single point with density of states (13 atoms, 245 k-points, 1,690-point k-mesh for the density of states): 57 s on 16 vCPUs (AMD EPYC)."]}}